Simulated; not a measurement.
{"formula": "NpHTeI", "space_group": "R3m", "property": "magnetic ground state among collinear orders", "method": {"name": "r²SCAN+rVV10", "program": "dft", "known_error": "On compounds of Ce, Yb and the actinides in our tests, it told rightly whether a magnet has a net moment or is an antiferromagnet in 29 of 41, and gave moments to 30 of 43 that have no magnetic order."}, "notes": ["The moments are spins alone, and a site's is that within a sphere whose radius is about 0.4 of its atom's shortest bond.", "The values with spin–orbit coupling rest on a further run, with no atom moved and the spins started along c. All the others leave it out. A small change in an actinide's spin doesn't show that the coupling matters little.", "The polarisation is averaged over about 0.1 eV.", "A partly filled 5f shell has several states in r²SCAN, and a calculation can end in one that is up to 0.1 eV per atom above the lowest, with another gap and another ranking of the magnetic orders. In our tests, r²SCAN's volumes for metals with moments on uranium, plutonium or americium ran from 6% too small to 15% too large.", "The moments on neptunium are the spins alone, without the orbital moment, which opposes the spin and is usually as large or larger. The real moments on neptunium, and their order, may be quite different, and in many such metals they vanish.", "r²SCAN+rVV10 can give a metal moments that are too large, or that the real one lacks, and can choose the wrong order."], "caution": "Some of these results are doubtful; see the notes after them.", "values": {"magnetic_order": "ferromagnetic", "kind_of_order_is_decided_in_this_method": false, "net_moment_μB_per_formula_unit": 3.0, "magnetisation_T": 0.33, "site_moments_μB": {"Np": 2.99, "Te": -0.36, "I": -0.05}, "spin_polarisation_at_fermi_level_percent": 96, "whole_band_gap_of_the_insulating_spin_eV": 2.16, "with_spin_orbit": {"sizes_of_spin_moments_μB": {"Np": 2.82, "Te": 0.29}, "net_spin_moment_μB_per_formula_unit": 2.93}, "without_it_on_the_same_k_points": {"sizes_of_spin_moments_μB": {"Np": 2.99, "Te": 0.36}, "net_spin_moment_μB_per_formula_unit": 3.0}, "list_of_orders_from_another_structure_or_filling": [{"order": "spins opposed in 2/3 of the Np–Np pairs at 4.03 Å, 1/3 at 6.98 Å and 1/3 at 7.85 Å", "energy_meV_per_magnetic_atom": -94}, {"order": "spins opposed in 2/3 of the Np–Np pairs at 4.03 Å, 1/3 at 6.98 Å and half at 7.85 Å", "energy_meV_per_magnetic_atom": -94}, {"order": "spins opposed in 2/3 of the Np–Np pairs at 4.03 Å, 1/3 at 6.98 Å and 2/3 at 7.85 Å", "energy_meV_per_magnetic_atom": -94}, {"order": "spins opposed in 2/3 of the Np–Np pairs at 4.03 Å, 2/3 at 6.98 Å and 1/3 at 7.85 Å", "energy_meV_per_magnetic_atom": -79}, {"order": "parallel spins", "energy_meV_per_magnetic_atom": 0}]}, "structure": {"cell": {"a": 3.973, "c": 23.093}, "sites": [["Np", "3a", 0, 0, 0], ["H", "3a", 0, 0, 0.33], ["Te", "3a", 0, 0, 0.7565], ["I", "3a", 0, 0, 0.5713]], "relaxed_in": "r²SCAN+rVV10", "starting_structure": "a calculated one from the Alexandria database"}, "ground_state": {"method": "r²SCAN+rVV10", "program": "dft", "energy_above_hull_meV_per_atom": 134}, "notes_on_the_results": {"notes": ["By their coarse meshes of k-points, the list's energies can be several meV off.", "The magnetic order is undecided, since an order that lay near or below parallel spins in rougher runs has no final run on this structure. The values are for the lowest that has one.", "This is the lowest state found from nine collinear starts. The list's distances and energies, per Np, are from rougher runs with fewer k-points, on the structure to which parallel spins first relaxed. With the two compared states relaxed and with the full k-points, the best other state lies 19.9 meV per Np higher. The list leaves out further states, from −79 up.", "Parallel spins gain 163 meV per Np in another structure, to which an opposed order led. Much of that gain may come from another filling of the f orbitals, and not from the atoms' moves.", "Another order, which lay 79 meV per Np below parallel spins in the rougher runs, has no final run on this state's structure. So their lead may be smaller.", "The list is from before parallel spins gained 163 meV per Np, so its differences hold much of that gain, and aren't couplings of the spins.", "It is a half-metal, with its gap in the minority spin. DFT can miss strong correlation in the 5f bands of neptunium, so the real states at the Fermi level may be quite different."]}}